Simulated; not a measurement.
{"formula": "Hf2Au3", "space_group": "I4/mmm", "property": "plasma frequency and Fermi velocity", "method": {"name": "r²SCAN", "program": "The DFT code and BoltzTraP2 26.3.1", "known_error": "In our tests on 28 metals, its plasma frequencies missed the measured ones by 13% in the median and were mostly too high, most of all in the magnets Fe and FeSn, at 1.7 and 2.6 times the measured."}, "notes": ["BoltzTraP2 interpolated the bands from 525 irreducible k-points. The sums over the Fermi surface are at 300 K, without spin–orbit coupling. The plasma frequency is Drude's, unscreened. All electrons are taken to have one mean free path λ, which isn't calculated. Correlations that make electrons heavier are left out."], "structure": {"cell": {"a": 3.498, "c": 15.388}, "sites": [["Hf", "4e", 0, 0, 0.3931], ["Au", "2a", 0, 0, 0], ["Au", "4e", 0, 0, 0.1995]], "relaxed_in": "r²SCAN", "starting_structure": "a calculated one from the Alexandria database"}, "values": {"plasma_frequency_eV": 3.35, "rms_fermi_velocity_1e5_m_per_s": 3.51, "resistivity_times_mean_free_path_1e-16_ohm_m2": 17.3, "lowest_plasma_frequency_eV": 2.04, "highest_plasma_frequency_eV": 3.84, "resistivity_times_mean_free_path_along_best_axis_1e-16_ohm_m2": 13.5, "resistivity_times_mean_free_path_along_worst_axis_1e-16_ohm_m2": 40.0}, "ground_state": {"method": "r²SCAN", "program": "dft", "energy_above_hull_meV_per_atom": 63, "magnetic_order": "none"}, "notes_on_the_results": {"notes": ["The plasma frequency is 3.84 eV in the ab plane and 2.04 along c, with a root mean square of 3.35. On their own k-mesh, these sums have 0.66 states per eV and atom at the Fermi level.", "The resistivity times λ is 13.5 × 10⁻¹⁶ Ω m² in the ab plane and 40.0 along c, with a harmonic mean of 17.3."]}, "run_times": {"this_property": ["r²SCAN single point with band energies, 4 runs (5 atoms, 512 k-points): from 17 s (bands at 87 k-points) to 31 s (bands at 320 k-points) on 4 vCPUs (Intel Xeon), summing to 95 s.", "r²SCAN single point with band energies (5 atoms, 512 k-points, bands at 525 k-points): 16 s on 16 vCPUs (Intel Xeon).", "BoltzTraP2, band interpolation and Boltzmann transport, 3 runs (5 atoms, 4 bands): from 4 s (87 irreducible k-points) to 6 s (525 irreducible k-points) on 4 vCPUs (AMD EPYC), summing to 15 s.", "Together these used 12 vCPU-minutes."]}}